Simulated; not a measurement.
{"formula": "Cs4YI7", "space_group": "C2/m", "property": "orbital make-up of the electronic states", "method": {"name": "r²SCAN+rVV10, with Löwdin's projections of the states", "program": "our DFT code", "known_error": "In our tests on 61 crystals, our DFT code and VASP agreed within 0.05 eV on a centre and 1 point on a share nine times in ten, but another choice of orbitals often changes a share by 10 to 60% of itself, and typically moves a centre by 0.1 eV, or by 0.3 for an early metal's d and 0.7 for a metal's p."}, "notes": ["Our DFT code projects the states on free atoms' orbitals, made orthogonal by Löwdin's method, and our own script averages over energy, so counts and shares are approximate.", "A shell's centre is the mean energy of the middle 80% of its filled states, over all its element's atoms, and its marks are the means around their 10% and 90% points. Its count includes its share of the bonds, so a formally empty shell has one too.", "Energies are from the valence-band top, and states are counted down to −17 eV. A shell may have gaps between its marks, so its centre is a mean and needn't be a level. Weight in a distant band can pull a mark far out, and the centre too.", "The shares of the highest filled and the lowest empty state are means over any states that are degenerate with them. Those within 0.3 eV can differ, since a flatter band nearby can outweigh that state.", "The rest of the states lies in shells that aren't named, such as most elements' outer s, or in no orbital, as between the atoms. Most metals' empty p shells aren't projected on, so their neighbours' counts and shares take in part of that weight.", "The empty d shell of Cs isn't projected on, so the other atoms' shares take in part of that weight.", "The d shell of Y is wide enough to take in part of the neighbours' states, so its weight in the filled states can be too high.", "These states are calculated without spin–orbit coupling, which would split Cs 5p and I 5p.", "The remaining notes are on the crystal's structure and ground state.", "The gap of a halide in r²SCAN+rVV10 is typically 25 to 35% too narrow, by our tests.", "With spin–orbit coupling a gap in r²SCAN+rVV10 is usually too narrow, so it needn't be nearer the real one than the gap without."], "values": {"filled_shells": {"Cs 5p": {"electrons_per_atom": 6.0, "centre_eV": -7.4, "lower_mark_eV": -7.5, "upper_mark_eV": -7.3}, "Y 4d": {"electrons_per_atom": 1.8, "centre_eV": null, "lower_mark_eV": null, "upper_mark_eV": -1.3}, "I 5p": {"electrons_per_atom": 5.6, "centre_eV": -1.17, "lower_mark_eV": -2.6, "upper_mark_eV": -0.2}}, "shares_within_0.3_eV_of_the_valence_band_top_percent": {"I 5p": 96, "Y 4d": 1, "the rest": 3}, "shares_within_0.3_eV_of_the_conduction_band_bottom_percent": {"Y 4d": 82, "I 5p": 11, "the rest": 7}, "shares_of_the_highest_filled_state_percent": {"I 5p": 97, "the rest": 2}, "shares_of_the_lowest_empty_state_percent": {"Y 4d": 84, "I 5p": 9, "the rest": 7}}, "structure": {"cell": {"a": 18.865, "b": 6.127, "c": 12.707, "beta": 122.89}, "sites": [["Cs", "4i", 0.2743, 0, 0.6749], ["Cs", "4i", 0.4248, 0, 0.232], ["Y", "2a", 0, 0, 0], ["I", "2b", 0, 0.5, 0], ["I", "4i", 0.0752, 0, 0.2747], ["I", "4i", 0.1721, 0, 0.0375], ["I", "4i", 0.3609, 0, 0.4603]], "relaxed_in": "r²SCAN+rVV10", "starting_structure": "a calculated one from the Alexandria database"}, "ground_state": {"method": "r²SCAN+rVV10", "program": "our DFT code", "energy_above_hull_meV_per_atom": 66, "magnetic_order": "none"}, "notes_on_the_results": {"notes": ["Part of Y 4d lies far down, among the s bands, which pull its lower mark down to −10.4 eV, and can pull its centre too, which comes out at −2.83 eV, so neither is given as a value.", "The highest energy at which Cs 5p holds most of the states is −7.21 eV, and the next band begins 3.35 eV above that."]}, "run_times": {"this_property": ["Our DFT code, r²SCAN+rVV10 single point with density of states (12 atoms, 5×5×5 k-mesh, 10×10×10 k-mesh for the density of states): 64 s on 16 vCPUs (AMD EPYC)."]}}